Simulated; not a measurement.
{"formula": "Rb2MnSe2", "space_group": "Ibam", "property": "band gap", "method": {"name": "HSE06, without phonons or spin–orbit coupling", "program": "dft", "known_error": "In our tests on eight chalcogenides of divalent manganese, HSE06 missed the measured gap by 0.3 eV on average, and was about 1 eV too narrow in the one oxide."}, "notes": ["HSE06's band edges were sought on its k-mesh, at points where the ground state's bands lie at or near their edges, and where its own levels pointed to a narrower gap. So a place that symmetry doesn't fix is usually taken from those bands, and is only rough.", "Excitations within a partly filled d shell can absorb light far below this gap.", "Coordinates of k are in the reciprocal axes of the conventional cell.", "The remaining notes are on the crystal's structure and ground state.", "r²SCAN+rVV10 can choose the wrong magnetic order, or give one to a crystal that really has none."], "values": {"band_gap_eV": 3.13, "gap_type": "indirect", "valence_top_at": "near k = (0, 0, 0.4)", "conduction_bottom_at": "Γ", "least_direct_gap_eV": 3.29, "least_direct_gap_at": "Γ"}, "structure": {"cell": {"a": 7.274, "b": 13.673, "c": 6.466}, "sites": [["Rb", "8j", 0.1624, 0.3532, 0], ["Mn", "4a", 0, 0, 0.25], ["Se", "8j", 0.1888, 0.1023, 0]], "relaxed_in": "r²SCAN+rVV10", "starting_structure": "a measured one from the Crystallography Open Database"}, "ground_state": {"method": "r²SCAN+rVV10", "program": "dft", "energy_above_hull_meV_per_atom": 0, "band_gap_eV": 2.46, "magnetic_order": "antiferromagnetic"}, "run_times": {"this_property": ["HSE06 single point with band energies (10 atoms, 32 k-points, bands at 4 k-points, spin-polarised): 93 s on 16 vCPUs (AMD EPYC)."]}}